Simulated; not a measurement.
{"formula": "CoAlSi", "space_group": "F-43m", "property": "optical response and colour of a metal", "method": {"name": "r²SCAN", "program": "dft", "known_error": "In our tests on 21 metals, its reflectance near 633 nm missed the measured one by 4 percentage points in the median, but by 19 to 28 in copper, TiN and AuAl₂, and in an earlier test by 38 in VN."}, "notes": ["The spectrum is that of independent particles, without local fields or spin–orbit coupling. The free electrons' damping isn't calculated, but taken as 0.1 eV. The transitions between bands are smeared by 0.1 eV, and their lifetimes, which would smooth peaks and dips, are left out.", "A reflectance is a flat surface's at normal incidence, and the colour is that of its mirror reflection in daylight. They and ε are means over polarisations. The film is free-standing and has that mean ε, and the sunlight is AM1.5G. The sphere is far smaller than the wavelength, and a value for a range is a mean over photon energy. The dip is the lowest clear local minimum from 390 to 750 nm, and its place is only rough.", "The lowest plasmon is taken as the first energy at which ε₁ rises through zero with an ε₂ under 2, or under 5 if that zero is sharp. The strongest peak of energy loss can lie far higher.", "The remaining notes are on the crystal's structure and ground state.", "r²SCAN puts the magnetic metals Cr, Fe and Co too low in energy beside many of their compounds, so one that has been made can seem unstable, most of all where that element is among its competing phases."], "structure": {"cell": {"a": 5.454}, "sites": [["Co", "4a", 0, 0, 0], ["Al", "4c", 0.25, 0.25, 0.25], ["Si", "4d", 0.75, 0.75, 0.75]], "relaxed_in": "r²SCAN", "starting_structure": "a calculated one from the Open Quantum Materials Database"}, "values": {"unscreened_plasma_energy_of_free_electrons_eV": 6.81, "lowest_plasmon_eV": 2.89, "interband_onset_eV": null, "width_of_clear_window_above_plasmon_eV": 0.0, "reflectance_percent": {"450 nm": 44, "550 nm": 54, "633 nm": 65, "650 nm": 66}, "permittivity_at_633_nm": {"ε1": -9.7, "ε2": 13}, "dip_in_reflectance": {"wavelength_nm": 410, "reflectance_percent": 23}, "interband_ε2": {"0.5 eV": 46, "0.75 eV": 25, "1 eV": 14, "1.25 eV": 13, "1.5 eV": 18, "2 eV": 11, "3 eV": 4.5, "5 eV": 6.1}, "plasmonic_quality_−ε1/ε2_at_633_nm": 0.77, "colour_CIELAB": {"L*": 80, "a*": 2, "b*": 14, "C*": 14}, "sunlight_absorbed_by_an_opaque_piece_percent": 34, "daylight_through_a_10_nm_film_percent": 38, "absorption_of_a_small_sphere_in_water_um2_per_um3": {"400 to 700 nm": 27, "700 to 1350 nm": 5.3}, "mean_interband_ε2_from_800_to_2500_nm": 20}, "ground_state": {"method": "r²SCAN", "program": "dft", "energy_above_hull_meV_per_atom": 106, "magnetic_order": "none"}, "notes_on_the_results": {"notes": ["With the transitions between bands, the lowest plasmon lies at 2.89 eV, where the mean ε₁ rises through zero and ε₂, with the free electrons' part, is 4.7. With such a loss a zero counts only if its width is under a fifth of its energy, and this one's width is 0.43 eV.", "Up to 8 eV, the mean ε₂ of the transitions between bands has local peaks of 18 at 1.5 eV, 17 at 3.6 eV and 13 at 5.8 eV. It is already over 1 at 0.3 eV, the lowest energy that is looked at, so no onset is given. It is over 1 at the plasmon, so no clear window, in which it would stay under 1, opens there.", "Between 0.5 and 5 eV, a small sphere of it in water absorbs with its most prominent peak at 4.25 eV, where its cross-section for each volume is 73 μm² per μm³ and ε is −1.7 + 5.7i. The sphere's plasmon needs ε₁ near −3.5 and a small ε₂.", "The remaining notes are on the crystal's structure and ground state.", "Another structure of this formula, one from Alexandria in space group P2_1/m, lies 39 meV per atom below the crystal."]}, "run_times": {"this_property": ["r²SCAN single point with independent-particle optics (3 atoms, 11×11×11 k-mesh, 32 bands, k·p interpolation between the k-points): 15 s on 4 vCPUs (AMD EPYC)."]}}